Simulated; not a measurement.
{"formula": "YAl6", "space_group": "P4/nbm", "property": "orbital make-up of the electronic states", "method": {"name": "r²SCAN, with Löwdin's projections of the states", "program": "our DFT code", "known_error": "In our tests on 61 crystals, our DFT code and VASP agreed within 0.05 eV on a centre and 1 point on a share nine times in ten, but another choice of orbitals often changes a share by 10 to 60% of itself, and typically moves a centre by 0.1 eV, or by 0.3 for an early metal's d and 0.7 for a metal's p."}, "notes": ["Our DFT code projects the states on free atoms' orbitals, made orthogonal by Löwdin's method, and our own script averages over energy, so counts and shares are approximate.", "A shell's centre is the mean energy of the middle 80% of its filled states, over all its element's atoms, and its marks are the means around their 10% and 90% points. Its count includes its share of the bonds, so a formally empty shell has one too.", "Energies are from the Fermi level, and states are counted down to −17 eV. A shell may have gaps between its marks, so its centre is a mean and needn't be a level. Weight in a distant band can pull a mark far out, and the centre too.", "Densities of states are of both spins, and are converged to about 5%, except beside narrow peaks and in dips. Those at the Fermi level are averaged over about 0.1 eV, so beside a steep edge they take in its tail.", "The rest of the states lies in shells that aren't named, such as most elements' outer s, or in no orbital, as between the atoms. Most metals' empty p shells aren't projected on, so their neighbours' counts and shares take in part of that weight.", "The d shell of Y is wide enough to take in part of the neighbours' states, so its weight in the filled states and at the Fermi level can be too high."], "values": {"filled_shells": {"Y 4d": {"electrons_per_atom": 2.3, "centre_eV": -2.25, "lower_mark_eV": -6.0, "upper_mark_eV": -0.4}, "Al 3p": {"electrons_per_atom": 2.1, "centre_eV": -3.57, "lower_mark_eV": -7.7, "upper_mark_eV": -0.9}}, "states_at_the_fermi_level_per_eV_per_atom": 0.19, "mean_states_per_eV_per_atom_in_ranges_from_the_fermi_level": {"−1.5 to 0 eV": 0.38, "−0.3 to 0 eV": 0.22, "0 to 0.3 eV": 0.2, "0 to 1.5 eV": 0.44}, "shares_at_the_fermi_level_percent": {"Al 3p": 59, "Y 4d": 24, "the rest": 17}, "states_at_the_fermi_level_per_eV_per_atom_of_its_element": {"Y 4d": 0.32, "Al 3p": 0.13}}, "structure": {"origin_choice": 2, "cell": {"a": 5.87, "c": 7.849}, "sites": [["Y", "2c", 0.75, 0.25, 0], ["Al", "4g", 0.25, 0.25, 0.1601], ["Al", "8m", 0.0741, 0.9259, 0.3551]], "relaxed_in": "r²SCAN", "starting_structure": "a calculated one from the Alexandria database"}, "ground_state": {"method": "r²SCAN", "program": "our DFT code", "energy_above_hull_meV_per_atom": 84, "magnetic_order": "none"}, "notes_on_the_results": {"notes": ["Within 1.5 eV of the Fermi level the density of states, per eV and atom and averaged over about 0.1 eV, is highest (0.65) at +1.30 eV. Within 1.5 eV of the Fermi level it is lowest (0.17) at −0.05 eV."]}, "run_times": {"this_property": ["Our DFT code, r²SCAN single point with density of states (14 atoms, 180 k-points, 1,089-point k-mesh for the density of states): 12 s on 16 vCPUs (AMD EPYC)."]}}